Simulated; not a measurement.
{"property": "capture of carriers at a defect's level", "host": "monoclinic HfO₂", "formula": "HfO2", "space_group": "P2_1/c", "defect": "Lu on a site of Hf next to Ti on a site of Hf", "symbol": "Lu_Hf–Ti_Hf", "level": "(+1/0)", "series": ["Capture at the levels of Lu_Hf–Ti_Hf in monoclinic HfO₂", "Capture at the (+1/0) level of Lu_Hf in monoclinic HfO₂, alone and with a neighbouring defect", "Capture at the (+1/0) level of Ti_Hf in monoclinic HfO₂, alone and with a neighbouring defect"], "method": "Every value is calculated by DFT, and not measured, in our plane-wave PAW DFT code. Each is under its method's name: the screened hybrid HSE06; DD-r²SCAN, which is r²SCAN with a share of 1/ε∞ = 0.22 of unscreened exact exchange; the middle-range hybrid HISS; or plain r²SCAN, whose gap is too narrow. The cell has 144 sites, on r²SCAN's lattice, with one mean-value k-point and smooth cutoffs centred on 510 eV (HSE06 and HISS) and 540 eV (DD-r²SCAN and r²SCAN). Each charge's start came from a search of many sites, shapes and spins in r²SCAN and HSE06, on an earlier build. HSE06 relaxed those starts. To find two states that a downhill path joins, one charge's structure is then given the other charge and relaxed. Each method relaxed both states at those spins, and followed each along the line through the minima, with closed shells kept unpolarised. Lower electronic states were searched for at both minima's structures, and not at the other points. The points take a looser SCF tolerance than the default, which moved a test's energy by under 0.2 meV. Where the carrier leaves its orbital on the defect, the difference of the two curves is extended as a straight line. Levels have Kumagai and Oba's correction (Phys. Rev. B 89, 195205), and count from that method's own band edges. The ions beyond the cell are added, as a second vibration that a point charge displaces, to the relaxation energies, Huang–Rhys factors, light, barriers and cross-sections. Cross-sections follow Alkauskas, Yan and Van de Walle (Phys. Rev. B 90, 075202), on each method's anharmonic curves. All take HSE06's electron–phonon coupling with the bands within 26 meV of the edge, uncorrected for the cell's charge, and a point charge's Sommerfeld factor at HSE06's harmonic mean mass. That analysis is by our own code. There is no spin–orbit coupling, dispersion term, vibrational entropy or narrowing of the gap by vibrations.", "lab_check": {"result": "This kind missed most of the marks that were set before it was compared with measurements. Only its levels passed. The figures are HSE06's, mostly for Si, Ge and GaN, and no gate oxide or silicon nitride was checked.", "levels": "Passed in HSE06 and DD-r²SCAN, and missed in the other two. 55 of 57 were found, and missed by 0.13 eV on average (10% of the gap), and by up to 0.67. DD-r²SCAN's missed by 0.13, HISS's by 0.18 and r²SCAN's by 0.28. Differences within a host missed by 0.14 eV, which is 90% of their mean size, though those over 0.2 eV had the right sign in 93% of pairs. The only three in oxides (Ga₂O₃ and ZnO) were all about 0.4 eV too shallow (34 to 71% of their depth). HSE06's gaps of GaN and AlN are 8% too narrow, and the other hybrids' 5 to 16% too wide. Oxides' gaps may be further off.", "relaxation_energies": "Missed. 20 were too large by 0.17 eV on average (53% of the measured mean), as an offset and not a factor, and the other hybrids' were larger still. In GaN about 0.07 eV of that comes from how the measured ones are defined. Changes within a host were good to 28%, and those over 0.1 eV had the right sign in 96% of pairs. Ten phonon energies were 37% too low, largely as they leave out the ions beyond the cell.", "light": "Missed. All 16 energies were too low, by 0.45 eV on average (17%; DD-r²SCAN's missed by 12% and HISS's by 11%) and by up to 1.3 in ZnO, though changes over 0.2 eV within a host all had the right sign. Ten widths in GaN were within 11% on average, but their order was unreliable.", "cross_sections": "Missed badly. 30 of 44 got a value. The 16 that release under three times their relaxation energy were off by a median factor of 10, and by up to 10⁵. The other 14 were off by a median factor of about 6,000, and by up to 10¹⁰ or more, nearly all too low, as were all 7 at attractive centres.", "barriers": "Missed. The cross-sections' own had a value for only 11, which missed by 0.02 eV on average, or as much as their size. Of the 16 classical barriers on the curves, 8 were under 0.1 eV, and the rest were 0.12 to 2.3 eV. So a high barrier or a small cross-section here doesn't show that the real capture is slow."}, "known_error": "A random sample, of 69 levels of 25 defects, was repeated in HSE06 in a cell about twice as large, at one k-point. In gaps over 2 eV the levels moved by 0.3% of the gap on average, the relaxation energies by 1.5% of their mean and the barriers by 5% of theirs. In narrower gaps those were 1.3%, 7% and 27%, the last mostly in a few cases. Cross-sections typically moved under twofold, but at worst by over 10⁵ (in Ge). By the later, fuller set of those repeats, about one in nine distances between the minima, and one in seven Huang–Rhys factors, moved by 10% or more. Searching 26 crossings in all coordinates changed their barriers by about 20% of their mean, and lowered 5 by over 0.1 eV. In a small cell, VASP's HSE06 repeated 172 sums of the two relaxation energies to 0.3% of their mean in the wider gaps, and to 0.5% in the narrower. In one more it ended in another electronic state, and was 55% higher. A barrier that rests on an extended curve is rough. Searching 61 defects again, with three times the random moves, found a lower state at 7 of their 183 stable charges (4%).", "definitions": "Q is the mass-weighted distance along the straight line from the higher charge's minimum (x = 0) to the lower's (x = 1). A charge's relaxation energy is its energy at the other's structure above its own minimum. Its phonon energy is from the cell's curvature along Q about that minimum, and its Huang–Rhys factor counts the phonons in its relaxation. A barrier on the curves is the least classical energy at which the two states meet, with the carrier at its band's edge. Tunnelling or a crossing off the line can make a real activation energy far lower, and a repulsive centre's field adds to it. Marcus's is (released − λ)²/4λ, for the mean relaxation energy λ, where the two are within twofold. A capture is inverted if it releases more than the final charge's relaxation energy. Light's energies are vertical ones, between the level and that band's edge. They're given where they lie in the gap and both charges keep the carrier on the defect, and don't show that it glows. A width is at half height, for a Gaussian. It takes one vibration along the line for all those in the cell, and so is narrower than they would give wherever soft and stiff ones both take part. A cross-section is for direct capture by many phonons alone, into one final structure, and is the coefficient over √(3kT/m), with the density-of-states mass. It leaves out capture through excited or hydrogen-like states, other vibrations, Auger capture and light, so a real one can be far larger. The carrier is taken to be in its band, though many oxides trap holes by themselves. A host's atom between the sites, with an empty site beside it, has sometimes just swung aside by about 1 Å, with its bonds whole. A small v is a vacancy.", "notes_with_values_in_HSE06_unless_they_name_another_method": ["In this host HSE06 traps a hole with no defect, about 0.11 eV from its band's edge. So a defect binds one only by as much as its level is deeper than that.", "Some of these results are doubtful; see the notes after them."], "band_gap_eV": {"HSE06": 5.72, "DD-r²SCAN": 6.58, "HISS": 6.58, "r²SCAN": 4.59}, "level_above_valence_band_eV": {"HSE06": 0.33, "DD-r²SCAN": 0.81, "HISS": 0.84}, "distance_between_the_minima_u½Å": {"HSE06": 3.35, "DD-r²SCAN": 3.55, "HISS": 3.7}, "longest_move_of_an_atom_Å": {"HSE06": 0.16, "DD-r²SCAN": 0.17, "HISS": 0.17}, "part_of_each_relaxation_energy_from_ions_beyond_the_cell_eV": 0.28, "states": [{"charge": 1, "net_spin_μB": 2, "structure_in_HSE06": "One Lu lies on a 7-fold site of Hf, with 7 O at 2.13 to 2.30 Å. One Ti lies on a 7-fold site of Hf, with 7 O at 1.81 to 2.22 Å. Those two atoms are 3.90 Å apart.", "relaxation_is_a_rough_one_from_an_extended_curve_in": "HSE06, DD-r²SCAN and HISS", "relaxation_energy_eV": {"HSE06": 0.97, "DD-r²SCAN": 1.05, "HISS": 1.31}, "phonon_energy_meV": {"HSE06": 24, "DD-r²SCAN": 25, "HISS": 26}, "Huang_Rhys_factor": {"HSE06": 33.0, "DD-r²SCAN": 34.0, "HISS": 43.0}}, {"charge": 0, "net_spin_μB": 1, "structure_in_HSE06": "One Lu lies on a 7-fold site of Hf, with 7 O at 2.13 to 2.32 Å. One Ti lies on a 7-fold site of Hf, with 7 O at 1.81 to 2.24 Å. Those two atoms are 3.91 Å apart.", "relaxation_energy_eV": {"HSE06": 1.22, "DD-r²SCAN": 1.34, "HISS": 1.44}, "phonon_energy_meV": {"HSE06": 28, "DD-r²SCAN": 28, "HISS": 28}, "Huang_Rhys_factor": {"HSE06": 37.0, "DD-r²SCAN": 42.0, "HISS": 45.0}}], "electron_capture": {"reaction": "Lu_Hf–Ti_Hf(+1) + e⁻ → Lu_Hf–Ti_Hf(0)", "centre": "attractive", "energy_released_eV": {"HSE06": 5.39, "DD-r²SCAN": 5.77, "HISS": 5.73}, "barrier_rests_on_an_extended_curve_in": "HSE06, DD-r²SCAN and HISS", "barrier_on_the_curves_eV": {"HSE06": "over 2.5", "DD-r²SCAN": "over 2.5", "HISS": "over 2.5"}, "Marcus's_barrier_eV": {"HSE06": "over 2.5", "DD-r²SCAN": "over 2.5", "HISS": "over 2.5"}, "emitted_light_eV": {"HSE06": 4.17, "DD-r²SCAN": 4.43, "HISS": 4.29}, "its_width_at_0_K_eV": {"HSE06": 0.52, "DD-r²SCAN": 0.53, "HISS": 0.54}, "doubts_on_the_cross_section": "In HSE06 the capture releases over three times its relaxation energy, where one vibration gives far too little, and other routes usually take over. The coupling along the line is very weak, as it is where symmetry forbids it, so other vibrations, or a band just past the edge, may carry the capture. An attractive centre often captures much faster through its hydrogen-like states.", "direct_multiphonon_cross_section_at_300_K_cm²": {"HSE06": "under 1e-24", "DD-r²SCAN": "under 1e-24", "HISS": "under 1e-24"}, "in_HSE06": {"coupling_eV_per_u½Å": 0.0038, "coupling_taken_at": "Lu_Hf–Ti_Hf(+1)", "Sommerfeld_factor_at_300_K": 10.0}}, "hole_capture": {"reaction": "Lu_Hf–Ti_Hf(0) + h⁺ → Lu_Hf–Ti_Hf(+1)", "centre": "neutral", "energy_released_eV": {"HSE06": 0.33, "DD-r²SCAN": 0.81, "HISS": 0.84}, "barrier_rests_on_an_extended_curve_in": "HSE06, DD-r²SCAN and HISS", "barrier_on_the_curves_eV": {"DD-r²SCAN": 0.02, "HISS": 0.05}, "Marcus's_barrier_eV": {"HSE06": 0.13, "DD-r²SCAN": 0.03, "HISS": 0.05}, "absorbed_light_that_frees_the_carrier_eV": {"HSE06": 1.55, "DD-r²SCAN": 2.15, "HISS": 2.29}, "doubts_on_the_cross_section": "A value over 1.4e-14 cm² passes what s-wave scattering allows at 300 K, so it only shows that the capture is very fast.", "direct_multiphonon_cross_section_at_300_K_cm²": {"HSE06": 1.4e-15, "DD-r²SCAN": 7.6e-14, "HISS": 2.2e-14}, "its_range_among_the_hybrids_in_decades": 1.7, "in_HSE06": {"coupling_eV_per_u½Å": 0.052, "coupling_taken_at": "Lu_Hf–Ti_Hf(+1)", "Sommerfeld_factor_at_300_K": 1.0, "coefficient_at_300_K_cm³_per_s": 8.9e-09, "cross_section_cm²": {"150 K": 2.8e-16, "450 K": 2.8e-15}, "its_activation_energy_near_300_K_eV": 0.05}}, "agreement_between_methods": {"the_level_lies": {"in the gap's lower half": "HSE06, DD-r²SCAN and HISS"}, "the_lower_barrier_on_the_curves_is": {"the hole's": "HSE06, DD-r²SCAN and HISS"}, "the_electron's_capture_is": {"inverted": "HSE06, DD-r²SCAN and HISS"}, "the_hole's_capture_is": {"not inverted": "HSE06, DD-r²SCAN and HISS"}, "range_of_λ_among_the_hybrids_as_percent_of_its_mean": 23}, "atoms_in_HSE06": {"orbital_that_takes_the_carrier": "By Löwdin's projections at x = 0.5 and one k-point, which can make like atoms differ, it has 54% on O12 (mostly p), 8% on O13 (mostly p), 7% on O6 (mostly p) and 6% on O15 (mostly p), and 8% on the half of the atoms that is furthest from the defect.", "bonds_and_near_distances_that_change_most_Å_from_+1_to_0": ["Hf2–O12 2.206 → 2.035", "Hf2–O17 2.130 → 2.270", "Hf1–O12 2.130 → 2.022", "Hf1–O8 2.088 → 2.174", "Hf1–O14 2.135 → 2.216", "O12–Lu1 2.292 → 2.212"], "columns": "atom | place at x = 0, in Å from the defect's middle | move to x = 1, in Å | moments at x = 0 and 1, in μB | Bader charges likewise", "nearest_atoms": ["Lu1 | -1.51 1.22 0.18 | 0.01 0.04 0.04 | 0.01 0.00 | 2.25 2.24", "Ti1 | 1.51 -1.22 -0.18 | 0.00 0.02 0.02 | -0.02 -0.02 | 2.42 2.41", "O1 | 0.33 -0.04 0.54 | -0.03 0.00 -0.01 | 0.09 0.09 | -1.22 -1.21", "O2 | 2.92 -0.20 -1.11 | 0.00 0.00 0.01 | 0.00 0.00 | -1.35 -1.35", "O3 | 2.04 -2.67 1.16 | -0.01 0.01 0.00 | 0.00 0.00 | -1.36 -1.36", "O4 | -0.19 -2.38 -0.44 | 0.00 0.01 0.01 | 0.77 0.77 | -0.82 -0.83", "O5 | 0.67 -0.65 -2.00 | 0.00 0.01 -0.01 | 0.01 0.01 | -1.32 -1.32", "O6 | -0.31 2.85 -0.46 | 0.01 -0.01 -0.07 | 0.05 0.00 | -1.35 -1.36", "O7 | -2.19 -0.27 -1.23 | 0.00 0.01 0.01 | 0.01 0.01 | -1.41 -1.41", "O8 | 2.62 -0.26 1.43 | -0.05 0.03 0.00 | 0.00 0.00 | -1.37 -1.37", "O9 | 2.45 -2.82 -1.39 | 0.00 0.00 0.01 | 0.01 0.01 | -1.38 -1.38", "O10 | -3.07 2.46 1.29 | -0.06 -0.01 -0.03 | 0.00 0.00 | -1.41 -1.41", "O11 | -2.64 -0.29 1.47 | -0.02 -0.02 0.00 | 0.01 0.00 | -1.41 -1.41", "O12 | -0.64 1.96 2.17 | -0.06 -0.01 0.00 | 0.74 0.00 | -0.87 -1.36", "Hf1 | 1.11 0.78 2.43 | -0.14 0.07 0.00 | 0.00 0.00 | 2.75 2.77", "Hf2 | -2.03 3.52 2.88 | 0.10 -0.10 -0.04 | 0.00 0.00 | 2.77 2.77", "O13 | -0.27 -0.53 3.15 | 0.03 -0.10 0.00 | 0.07 0.00 | -1.33 -1.36", "O14 | 2.11 -0.20 4.04 | -0.03 0.02 0.01 | 0.00 0.00 | -1.40 -1.41", "O15 | -0.23 4.49 3.08 | 0.00 0.06 0.05 | 0.04 0.00 | -1.34 -1.36", "O16 | -1.21 2.76 4.70 | 0.00 0.03 0.05 | 0.03 0.00 | -1.35 -1.36", "O17 | -3.03 5.00 4.05 | 0.00 0.01 0.00 | 0.00 0.00 | -1.40 -1.41"]}, "curves_in_HSE06": {"columns": "x | Q in u½Å | the cell's energy in eV above its own minimum, of Lu_Hf–Ti_Hf(+1) | of Lu_Hf–Ti_Hf(0). Brackets mark a point that the curve leaves out, as one charge's electrons are changing their state there or before it, and a dash one that wasn't obtained.", "points": ["-1.76 | -5.88 | 2.606 | –", "-1.30 | -4.36 | 1.406 | –", "-0.87 | -2.90 | 0.609 | –", "-0.45 | -1.50 | 0.159 | (1.256)", "0.00 | 0.00 | 0.000 | 0.935", "0.25 | 0.84 | 0.045 | 0.538", "0.50 | 1.67 | 0.165 | 0.244", "0.75 | 2.51 | (0.310) | 0.062", "1.00 | 3.35 | (0.369) | 0.000", "1.38 | 4.61 | (0.510) | 0.150", "1.75 | 5.85 | (0.947) | 0.615", "2.11 | 7.07 | (1.720) | 1.417", "2.48 | 8.31 | (2.891) | 2.621"]}, "host_crystal": {"primitive_cell_Å": ["5.1136 0.0000 -0.0068", "0.0000 5.1816 0.0000", "-0.8647 0.0000 5.2237"], "supercell_matrix": [[-1, 2, -1], [1, 2, 1], [2, -1, -1]], "nearest_image_Å": 12.4, "means_over_directions_in_r²SCAN": {"optical_permittivity": 4.55, "static_permittivity": 17.6, "mean_longitudinal_optical_phonon_meV": 83}, "masses_of_one_band_and_valley_in_HSE06": {"electron": {"density_of_states": 1.6, "harmonic_mean": 1.3}, "hole": {"density_of_states": 3.1, "harmonic_mean": 2.7}}}, "notes_on_the_results": {"notes_with_values_in_HSE06_unless_they_name_another_method": ["In r²SCAN a carrier spread over the cell on relaxing, so there are no values.", "With no defect, this host traps two holes in HSE06 as an O–O bond, and this level is little deeper than that, if at all. "]}, "run_times": ["HSE06 relaxation and search for lower electronic states in our DFT code, 3 runs (144 atoms): 43 to 53 s each on one H100.", "HSE06 in our DFT code: both charges' relaxations, the points of both curves, and the searches for lower electronic states (144 atoms): 366 s on one H100.", "HSE06 relaxation of the perfect supercell, and band edges in the primitive cell, in our DFT code (144 atoms): 19 s on one H200.", "HSE06 electron–phonon couplings with the band edges in our DFT code (144 atoms): 132 s on one H100.", "DD-r²SCAN in our DFT code: both charges' relaxations, the points of both curves, and the searches for lower electronic states (144 atoms): 475 s on one H100.", "DD-r²SCAN relaxation of the perfect supercell, and band edges in the primitive cell, in our DFT code (144 atoms): 17 s on one H200.", "HISS in our DFT code: both charges' relaxations, the points of both curves, and the searches for lower electronic states (144 atoms): 452 s on one H100.", "HISS relaxation of the perfect supercell, and band edges in the primitive cell, in our DFT code (144 atoms): 49 s on one H200.", "r²SCAN in our DFT code: both charges' relaxations, the points of both curves, and the searches for lower electronic states (144 atoms): 2,057 s on 32 vCPUs (Intel Xeon 6975P-C).", "r²SCAN relaxation of the perfect supercell, and band edges in the primitive cell, in our DFT code (144 atoms): 20 s on 32 vCPUs (AMD EPYC)."]}